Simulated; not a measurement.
{"material": "TiNi on c-BN(001)", "family": "contacts to nitride semiconductors", "design": {"semiconductor": "c-BN", "face": "(001)", "contact": "TiNi"}, "name": "TiNi on c-BN(001)", "semiconductor": "c-BN", "semiconductor_face": "(001)", "contact": "TiNi", "contact_structure": "relaxed from COD 9010010", "contact_space_group": "P2_1/m", "spin": "none, so any magnetic order is left out", "terminating_element": null, "segregated_element": null, "method": "Periodic cells of alternating semiconductor and contact, each with two interfaces and its own orientation of the contact, which takes the strain. The learned potential PET-MAD chose each cell's endings and arrangement. Our DFT code then relaxed all but the semiconductor's middle in r²SCAN (PAW, 480 eV). A barrier joins r²SCAN's Fermi level to the bulk's HSE06 band edges through the electrostatic potential in that middle, with spin–orbit coupling in the valence edge. It and the interface energy are means of the cell's two interfaces. The interface energy is against the bulk semiconductor and the strained contact, whose strain energy is the learned potential's, at the chemical potentials given, which are in the middle of any range that is left free, and against the pure element for any added atoms. That with no reservoir has each cell at the potentials that favour it least, of those that the two crystals allow. A relaxation has settled once its forces are under 0.12 eV/Å and the next step promises under 0.03 eV, or once they are under 0.35 eV/Å and two steps have gained under 0.03 eV.", "check_against_measurements": {"summary": "This method failed its comparison with measurements on such contacts. Against published electron barriers of 13 contacts on GaN and AlN, it was 1.16 eV off (root mean square), though studies of n-type and p-type layers differ by more than that among themselves. Within one study, the difference between two contacts was 1.00 eV off, which is worse than the 0.42 eV of predicting none. AlGaN₂, BN, most compounds and interface energies are unchecked. That comparison came before the search was made to favour stoichiometric faces, and a rerun of most of its cases was still worse than predicting none. The calculated gaps of GaN and AlN are 3.15 and 5.61 eV, against a measured 3.43 (Liu et al., MRS Proceedings) and 6.02 (Physical Review B 82, 075208, 2010). So these values are this method's, and aren't known to be a real contact's.", "properties": {}}, "notes": ["every interface is clean and at 0 K; the search lets the outer 3 to 4 Å of each crystal mix, which for a reactive metal can take up most or all of the contact, as that may be only 11 Å thick", "the search is short and can miss the lowest arrangement, and the barriers have no image lowering or band bending", "the k-mesh is shifted to leave out the zone's centre, so states at a band's very edge aren't sampled; a negative barrier means that the Fermi level lies in the band, and its size is rough", "VASP supplied the band edges' small steps from the k-mesh to the true extrema, and the spin–orbit shift", "in choosing the cells, any more or less N than a stoichiometric face has was priced at whichever end of the semiconductor's range of chemical potentials favours it least"], "electron_barrier_eV": 3.46, "hole_barrier_eV": 2.32, "hse06_band_gap_eV": 5.78, "interface_energy_J_per_m2": 2.73, "interface_energy_with_no_reservoir_J_per_m2": 3.11, "values_are": "means over the cells", "cells_without_a_result": 0, "barrier_standard_error_eV": 0.19, "barrier_standard_error_is": "from the 0.27 eV by which such a contact's cells usually scatter", "chemical_potentials_against_the_elements_eV": {"B": -1.32, "N": -1.32, "Ti": -0.41, "Ni": -0.41}, "cells": [{"contact_face": "(10-1)", "contact_strains_percent": [4.2, -3.6], "area_angstrom2": 39.2, "formula": "B52N52Ni16Ti19", "electron_barrier_eV": 3.42, "hole_barrier_eV": 2.36, "interface_energy_J_per_m2": 2.77, "rough_electron_barriers_at_the_semiconductors_upper_and_lower_faces_from_the_field_in_its_middle_eV": [3.14, 3.7], "k_mesh": [6, 4, 1], "largest_force_eV_per_angstrom": 0.261, "relaxation_settled": true, "thickest_mixed_layer_angstrom": 0.0, "contact_atoms": 35, "contact_atoms_over_3.6_angstrom_from_the_semiconductors": 19, "structure_from_the_learned_potential": {"lattice_angstrom": [[5.11, 0.0, 0.0], [0.0, 7.665, 0.0], [0.305, -0.012, 28.61]], "species": ["Ti", "Ti", "Ni", "Ni", "Ni", "Ni", "Ti", "Ti", "Ti", "B", "B", "B", "N", "N", "N", "N", "N", "N", "B", "B", "B", "B", "B", "B", "N", "N", "N", "N", "N", "N", "B", "B", "B", "B", "B", "B", "N", "N", "N", "N", "N", "N", "B", "B", "B", "B", "B", "B", "N", "N", "N", "N", "N", "N", "B", "B", "B", "B", "B", "B", "N", "N", "N", "N", "N", "N", "B", "B", "B", "B", "B", "B", "N", "N", "N", "N", "N", "N", "B", "B", "B", "B", "B", "B", "N", "N", "N", "N", "N", "N", "B", "B", "B", "B", "B", "B", "N", "N", "N", "N", "N", "N", "B", "B", "B", "B", "B", "B", "N", "N", "N", "B", "N", "Ti", "Ti", "Ti", "Ti", "Ni", "Ni", "Ni", "Ni", "Ti", "Ti", "Ti", "Ti", "Ni", "Ni", "Ni", "Ni", "Ti", "Ti", "Ti", "Ti", "Ni", "Ni", "Ni", "Ni", "Ti", "Ti"], "cartesian_positions_angstrom": [[1.916, 2.552, -10.393], [1.725, 6.388, -10.186], [4.344, 6.386, -9.784], [4.455, 2.553, -9.044], [2.783, 0.531, -9.084], [2.782, 4.578, -9.083], [0.038, 4.871, -7.988], [0.037, 0.231, -7.984], [2.357, 2.554, -7.736], [2.561, 0.04, -7.183], [2.56, 5.068, -7.182], [5.009, 2.554, -7.132], [0.006, 6.387, -6.451], [2.559, 6.387, -6.417], [5.108, 3.778, -6.269], [5.11, 1.332, -6.267], [2.555, 3.895, -6.238], [2.552, 1.214, -6.237], [3.883, 6.385, -5.495], [1.236, 6.386, -5.496], [1.271, 3.838, -5.375], [3.832, 1.273, -5.374], [3.832, 3.836, -5.373], [1.272, 1.274, -5.371], [3.844, 7.646, -4.523], [3.845, 5.126, -4.519], [1.267, 7.646, -4.522], [1.267, 5.126, -4.521], [3.825, 2.553, -4.48], [1.286, 2.557, -4.478], [2.555, -0.012, -3.617], [2.555, 2.555, -3.587], [2.555, 5.123, -3.617], [5.111, -0.011, -3.612], [5.112, 2.555, -3.591], [5.113, 5.121, -3.611], [2.555, 1.278, -2.71], [2.555, 3.832, -2.71], [2.555, 6.387, -2.71], [5.11, 1.278, -2.71], [5.11, 3.832, -2.71], [5.11, 6.387, -2.71], [3.832, 6.387, -1.807], [3.832, 1.278, -1.807], [3.832, 3.832, -1.807], [1.278, 6.387, -1.807], [1.278, 1.278, -1.807], [1.278, 3.832, -1.807], [3.832, 7.665, -0.903], [3.832, 2.555, -0.903], [3.832, 5.11, -0.903], [1.278, 7.665, -0.903], [1.278, 2.555, -0.903], [1.278, 5.11, -0.903], [0.0, 5.11, 0.0], [0.0, 0.0, 0.0], [0.0, 2.555, 0.0], [2.555, 5.11, 0.0], [2.555, 0.0, 0.0], [2.555, 2.555, 0.0], [0.0, 6.387, 0.903], [0.0, 1.278, 0.903], [0.0, 3.832, 0.903], [2.555, 6.387, 0.903], [2.555, 1.278, 0.903], [2.555, 3.832, 0.903], [1.278, 3.832, 1.807], [1.278, 6.387, 1.807], [1.278, 1.278, 1.807], [3.832, 3.832, 1.807], [3.832, 6.387, 1.807], [3.832, 1.278, 1.807], [1.278, 5.11, 2.71], [1.278, 7.665, 2.71], [1.278, 2.555, 2.71], [3.832, 5.11, 2.71], [3.832, 7.665, 2.71], [3.832, 2.555, 2.71], [2.564, 2.555, 3.608], [2.561, 5.109, 3.605], [2.561, 0.0, 3.605], [-0.005, 2.553, 3.608], [-0.006, 5.107, 3.601], [-0.005, -0.001, 3.601], [5.088, 6.385, 4.499], [2.567, 3.838, 4.513], [2.565, 1.272, 4.514], [5.104, 1.275, 4.518], [5.107, 3.831, 4.517], [2.553, 6.386, 4.518], [1.244, 6.385, 5.369], [1.286, 1.267, 5.386], [1.289, 3.838, 5.386], [3.837, 3.844, 5.421], [3.835, 1.261, 5.422], [3.838, 6.386, 5.419], [1.24, 0.007, 6.266], [1.245, 5.098, 6.266], [1.324, 2.552, 6.31], [3.866, 2.552, 6.319], [3.828, 5.124, 6.378], [3.824, 7.647, 6.38], [2.606, 2.55, 7.108], [2.479, 7.379, 7.12], [2.482, 5.393, 7.12], [0.058, 2.553, 7.265], [0.021, 5.092, 7.286], [0.018, 0.017, 7.287], [0.099, 1.3, 8.141], [0.102, 3.807, 8.139], [0.279, 6.387, 8.145], [1.919, 6.384, 8.418], [2.676, 2.556, 8.521], [1.739, 0.917, 9.24], [1.738, 4.189, 9.243], [4.347, 2.553, 9.688], [4.369, 6.378, 9.979], [1.905, 6.382, 10.592], [1.719, 2.544, 11.064], [0.266, 0.561, 11.267], [0.269, 4.528, 11.268], [2.919, 0.597, 11.944], [2.918, 4.492, 11.944], [0.29, 6.377, 12.771], [0.074, 2.544, 12.832], [2.806, 6.378, 13.507], [2.765, 2.546, 13.524], [1.268, 0.607, 14.032], [1.267, 4.482, 14.029], [3.865, 0.535, 14.73], [3.863, 4.552, 14.73], [1.17, 6.374, 15.634], [1.197, 2.545, 15.532], [3.801, 6.377, 16.391], [3.74, 2.544, 16.068], [2.265, 0.626, 16.789], [2.267, 4.461, 16.794], [4.825, 0.864, 17.573], [4.828, 4.22, 17.575]]}, "structure_relaxed_in_r2scan": {"lattice_angstrom": [[5.11, 0.0, 0.0], [0.0, 7.665, 0.0], [0.533, -0.008, 28.619]], "species": ["Ti", "Ti", "Ni", "Ni", "Ni", "Ni", "Ti", "Ti", "Ti", "B", "B", "B", "N", "N", "N", "N", "N", "N", "B", "B", "B", "B", "B", "B", "N", "N", "N", "N", "N", "N", "B", "B", "B", "B", "B", "B", "N", "N", "N", "N", "N", "N", "B", "B", "B", "B", "B", "B", "N", "N", "N", "N", "N", "N", "B", "B", "B", "B", "B", "B", "N", "N", "N", "N", "N", "N", "B", "B", "B", "B", "B", "B", "N", "N", "N", "N", "N", "N", "B", "B", "B", "B", "B", "B", "N", "N", "N", "N", "N", "N", "B", "B", "B", "B", "B", "B", "N", "N", "N", "N", "N", "N", "B", "B", "B", "B", "B", "B", "N", "N", "N", "B", "N", "Ti", "Ti", "Ti", "Ti", "Ni", "Ni", "Ni", "Ni", "Ti", "Ti", "Ti", "Ti", "Ni", "Ni", "Ni", "Ni", "Ti", "Ti", "Ti", "Ti", "Ni", "Ni", "Ni", "Ni", "Ti", "Ti"], "cartesian_positions_angstrom": [[1.756, 2.554, -10.375], [1.72, 6.387, -10.257], [4.358, 6.386, -9.823], [4.451, 2.554, -9.027], [2.74, 0.52, -9.071], [2.739, 4.587, -9.071], [0.014, 4.879, -8.007], [0.014, 0.225, -8.005], [2.405, 2.553, -7.732], [2.542, 0.052, -7.177], [2.542, 5.056, -7.176], [4.974, 2.554, -7.116], [0.007, 6.386, -6.455], [2.558, 6.387, -6.412], [5.107, 3.772, -6.286], [5.109, 1.336, -6.287], [2.553, 3.901, -6.236], [2.548, 1.206, -6.236], [3.885, 6.389, -5.503], [1.229, 6.386, -5.498], [1.263, 3.834, -5.387], [3.829, 1.268, -5.388], [3.831, 3.836, -5.383], [1.261, 1.278, -5.382], [3.848, 7.648, -4.522], [3.848, 5.128, -4.524], [1.263, 7.65, -4.522], [1.262, 5.122, -4.52], [3.826, 2.55, -4.487], [1.281, 2.558, -4.483], [2.554, -0.015, -3.626], [2.554, 2.555, -3.597], [2.554, 5.125, -3.626], [5.11, -0.012, -3.613], [5.107, 2.555, -3.598], [5.109, 5.122, -3.613], [2.555, 1.278, -2.71], [2.555, 3.832, -2.71], [2.555, 6.387, -2.71], [5.11, 1.278, -2.71], [5.11, 3.832, -2.71], [5.11, 6.387, -2.71], [3.832, 6.387, -1.807], [3.832, 1.278, -1.807], [3.832, 3.832, -1.807], [1.278, 6.387, -1.807], [1.278, 1.278, -1.807], [1.278, 3.832, -1.807], [3.832, 7.665, -0.903], [3.832, 2.555, -0.903], [3.832, 5.11, -0.903], [1.278, 7.665, -0.903], [1.278, 2.555, -0.903], [1.278, 5.11, -0.903], [0.0, 5.11, 0.0], [0.0, 0.0, 0.0], [0.0, 2.555, 0.0], [2.555, 5.11, 0.0], [2.555, 0.0, 0.0], [2.555, 2.555, 0.0], [0.0, 6.387, 0.903], [0.0, 1.278, 0.903], [0.0, 3.832, 0.903], [2.555, 6.387, 0.903], [2.555, 1.278, 0.903], [2.555, 3.832, 0.903], [1.278, 3.832, 1.807], [1.278, 6.387, 1.807], [1.278, 1.278, 1.807], [3.832, 3.832, 1.807], [3.832, 6.387, 1.807], [3.832, 1.278, 1.807], [1.278, 5.11, 2.71], [1.278, 7.665, 2.71], [1.278, 2.555, 2.71], [3.832, 5.11, 2.71], [3.832, 7.665, 2.71], [3.832, 2.555, 2.71], [2.561, 2.556, 3.608], [2.558, 5.112, 3.613], [2.557, -0.004, 3.615], [-0.005, 2.556, 3.612], [-0.006, 5.107, 3.609], [-0.006, -0.001, 3.611], [5.089, 6.385, 4.504], [2.567, 3.834, 4.515], [2.568, 1.278, 4.515], [5.107, 1.278, 4.519], [5.108, 3.832, 4.523], [2.552, 6.385, 4.516], [1.242, 6.388, 5.38], [1.287, 1.266, 5.407], [1.289, 3.841, 5.408], [3.835, 3.842, 5.442], [3.837, 1.267, 5.441], [3.831, 6.389, 5.435], [1.246, 0.0, 6.274], [1.249, 5.108, 6.272], [1.329, 2.553, 6.313], [3.865, 2.554, 6.334], [3.816, 5.128, 6.383], [3.813, 7.648, 6.385], [2.605, 2.554, 7.117], [2.48, 7.401, 7.141], [2.482, 5.371, 7.142], [0.071, 2.552, 7.281], [0.018, 5.093, 7.293], [0.016, 0.014, 7.294], [0.103, 1.299, 8.157], [0.105, 3.806, 8.155], [0.258, 6.386, 8.152], [1.938, 6.385, 8.429], [2.687, 2.552, 8.536], [1.739, 0.957, 9.23], [1.741, 4.146, 9.23], [4.345, 2.553, 9.75], [4.447, 6.381, 10.005], [1.964, 6.382, 10.606], [1.796, 2.549, 11.092], [0.299, 0.601, 11.318], [0.3, 4.495, 11.318], [2.918, 0.586, 11.968], [2.919, 4.51, 11.968], [0.333, 6.38, 12.781], [0.152, 2.547, 12.853], [2.846, 6.38, 13.522], [2.812, 2.547, 13.54], [1.284, 0.61, 14.034], [1.284, 4.483, 14.033], [3.873, 0.561, 14.73], [3.873, 4.532, 14.73], [1.231, 6.378, 15.629], [1.302, 2.547, 15.544], [3.876, 6.378, 16.362], [3.828, 2.546, 16.123], [2.325, 0.642, 16.801], [2.325, 4.45, 16.802], [4.885, 0.797, 17.546], [4.884, 4.294, 17.546]]}}, {"contact_face": "(100)", "contact_strains_percent": [4.1, -3.6], "area_angstrom2": 39.2, "formula": "B52N53Ni16Ti19", "electron_barrier_eV": 3.5, "hole_barrier_eV": 2.28, "interface_energy_J_per_m2": 2.69, "rough_electron_barriers_at_the_semiconductors_upper_and_lower_faces_from_the_field_in_its_middle_eV": [3.32, 3.67], "k_mesh": [6, 4, 1], "largest_force_eV_per_angstrom": 0.329, "relaxation_settled": true, "thickest_mixed_layer_angstrom": 0.0, "contact_atoms": 35, "contact_atoms_over_3.6_angstrom_from_the_semiconductors": 19, "structure_from_the_learned_potential": {"lattice_angstrom": [[5.11, 0.0, 0.0], [0.0, 7.665, 0.0], [-2.27, 0.878, 28.514]], "species": ["Ti", "Ti", "Ni", "Ni", "Ni", "Ni", "Ti", "Ti", "Ti", "B", "B", "B", "N", "N", "N", "N", "N", "N", "B", "B", "B", "B", "B", "B", "N", "N", "N", "N", "N", "N", "B", "B", "B", "B", "B", "B", "N", "N", "N", "N", "N", "N", "B", "B", "B", "B", "B", "B", "N", "N", "N", "N", "N", "N", "B", "B", "B", "B", "B", "B", "N", "N", "N", "N", "N", "N", "B", "B", "B", "B", "B", "B", "N", "N", "N", "N", "N", "N", "B", "B", "B", "B", "B", "B", "N", "N", "N", "N", "N", "N", "B", "B", "B", "B", "B", "B", "N", "N", "N", "N", "N", "N", "B", "B", "B", "B", "B", "B", "N", "N", "N", "N", "N", "B", "Ti", "Ti", "Ti", "Ti", "Ni", "Ni", "Ni", "Ni", "Ti", "Ti", "Ti", "Ti", "Ni", "Ni", "Ni", "Ni", "Ti", "Ti", "Ti", "Ti", "Ni", "Ni", "Ni", "Ni", "Ti", "Ti"], "cartesian_positions_angstrom": [[3.149, 2.544, -10.404], [3.367, 6.392, -10.183], [0.749, 6.385, -9.789], [0.632, 2.55, -9.048], [2.312, 4.578, -9.081], [2.303, 0.53, -9.088], [5.058, 4.87, -7.983], [5.06, 0.234, -7.98], [2.735, 2.557, -7.74], [2.532, 5.068, -7.183], [2.532, 0.045, -7.187], [0.089, 2.556, -7.129], [5.099, 6.388, -6.453], [2.545, 6.39, -6.422], [0.002, 3.782, -6.263], [0.004, 1.334, -6.263], [2.555, 3.897, -6.235], [2.559, 1.216, -6.236], [1.222, 6.388, -5.491], [3.876, 6.389, -5.492], [1.279, 3.837, -5.371], [3.841, 1.274, -5.372], [3.839, 3.84, -5.371], [1.281, 1.274, -5.372], [1.262, 7.65, -4.519], [1.259, 5.126, -4.518], [3.845, 7.651, -4.517], [3.846, 5.126, -4.517], [1.284, 2.555, -4.482], [3.824, 2.556, -4.48], [2.554, -0.01, -3.622], [2.555, 2.555, -3.584], [2.554, 5.121, -3.623], [5.11, -0.008, -3.61], [5.109, 2.555, -3.588], [5.109, 5.118, -3.609], [2.555, 1.278, -2.71], [2.555, 3.832, -2.71], [2.555, 6.387, -2.71], [5.11, 1.278, -2.71], [5.11, 3.832, -2.71], [5.11, 6.387, -2.71], [3.832, 6.387, -1.807], [3.832, 1.278, -1.807], [3.832, 3.832, -1.807], [1.278, 6.387, -1.807], [1.278, 1.278, -1.807], [1.278, 3.832, -1.807], [3.832, 7.665, -0.903], [3.832, 2.555, -0.903], [3.832, 5.11, -0.903], [1.278, 7.665, -0.903], [1.278, 2.555, -0.903], [1.278, 5.11, -0.903], [0.0, 5.11, 0.0], [0.0, 0.0, 0.0], [0.0, 2.555, 0.0], [2.555, 5.11, 0.0], [2.555, 0.0, 0.0], [2.555, 2.555, 0.0], [0.0, 6.387, 0.903], [0.0, 1.278, 0.903], [0.0, 3.832, 0.903], [2.555, 6.387, 0.903], [2.555, 1.278, 0.903], [2.555, 3.832, 0.903], [1.278, 3.832, 1.807], [1.278, 6.387, 1.807], [1.278, 1.278, 1.807], [3.832, 3.832, 1.807], [3.832, 6.387, 1.807], [3.832, 1.278, 1.807], [1.278, 5.11, 2.71], [1.278, 7.665, 2.71], [1.278, 2.555, 2.71], [3.832, 5.11, 2.71], [3.832, 7.665, 2.71], [3.832, 2.555, 2.71], [2.555, 2.554, 3.603], [2.552, 5.113, 3.602], [2.553, 0.001, 3.609], [0.002, 2.551, 3.608], [0.004, 5.114, 3.608], [0.004, 0.003, 3.61], [2.547, 3.832, 4.497], [0.004, 3.827, 4.502], [2.557, 1.279, 4.517], [0.011, 6.397, 4.52], [2.555, 6.388, 4.516], [0.007, 1.274, 4.526], [3.827, 3.842, 5.359], [1.278, 3.833, 5.394], [3.835, 6.388, 5.397], [3.831, 1.263, 5.408], [1.287, 6.397, 5.424], [1.293, 1.272, 5.437], [3.829, 2.59, 6.269], [3.822, 5.092, 6.28], [1.266, 5.098, 6.281], [3.837, 7.646, 6.305], [1.287, 2.548, 6.345], [1.304, 0.022, 6.376], [2.564, 5.095, 7.192], [5.051, 2.583, 7.189], [5.073, 5.103, 7.201], [2.625, 2.656, 7.208], [0.006, 7.65, 7.24], [2.608, 7.577, 7.296], [2.565, 6.305, 8.09], [5.09, 6.366, 8.078], [4.886, 1.281, 8.076], [5.09, 3.819, 8.14], [2.532, 3.872, 8.15], [3.326, 1.309, 8.507], [1.36, 2.294, 8.992], [1.238, 5.245, 9.168], [3.779, 6.992, 9.486], [3.815, 3.683, 9.761], [2.96, 1.549, 10.662], [1.338, 7.34, 10.662], [1.227, 3.472, 11.063], [2.767, 5.386, 11.312], [0.223, 1.443, 11.824], [0.098, 5.502, 11.826], [2.853, 7.505, 12.599], [3.01, 3.207, 12.691], [0.32, 7.301, 13.471], [0.328, 3.419, 13.432], [1.892, 5.378, 13.773], [1.81, 1.495, 14.116], [4.347, 5.422, 14.589], [4.369, 1.435, 14.679], [1.971, 7.183, 15.53], [1.914, 3.527, 15.418], [4.432, 7.246, 16.289], [4.488, 3.45, 15.983], [0.835, 5.353, 16.726], [0.856, 1.507, 16.701], [3.401, 5.108, 17.489], [3.374, 1.75, 17.469]]}, "structure_relaxed_in_r2scan": {"lattice_angstrom": [[5.11, 0.0, 0.0], [0.0, 7.665, 0.0], [-2.652, 0.865, 28.501]], "species": ["Ti", "Ti", "Ni", "Ni", "Ni", "Ni", "Ti", "Ti", "Ti", "B", "B", "B", "N", "N", "N", "N", "N", "N", "B", "B", "B", "B", "B", "B", "N", "N", "N", "N", "N", "N", "B", "B", "B", "B", "B", "B", "N", "N", "N", "N", "N", "N", "B", "B", "B", "B", "B", "B", "N", "N", "N", "N", "N", "N", "B", "B", "B", "B", "B", "B", "N", "N", "N", "N", "N", "N", "B", "B", "B", "B", "B", "B", "N", "N", "N", "N", "N", "N", "B", "B", "B", "B", "B", "B", "N", "N", "N", "N", "N", "N", "B", "B", "B", "B", "B", "B", "N", "N", "N", "N", "N", "N", "B", "B", "B", "B", "B", "B", "N", "N", "N", "N", "N", "B", "Ti", "Ti", "Ti", "Ti", "Ni", "Ni", "Ni", "Ni", "Ti", "Ti", "Ti", "Ti", "Ni", "Ni", "Ni", "Ni", "Ti", "Ti", "Ti", "Ti", "Ni", "Ni", "Ni", "Ni", "Ti", "Ti"], "cartesian_positions_angstrom": [[3.396, 2.519, -10.37], [3.395, 6.396, -10.259], [0.76, 6.387, -9.846], [0.648, 2.542, -9.027], [2.377, 4.594, -9.054], [2.372, 0.516, -9.061], [5.1, 4.879, -8.005], [5.102, 0.23, -8.009], [2.677, 2.568, -7.736], [2.563, 5.053, -7.162], [2.559, 0.057, -7.167], [0.127, 2.554, -7.113], [5.101, 6.386, -6.458], [2.549, 6.388, -6.405], [-0.008, 3.776, -6.282], [-0.007, 1.333, -6.282], [2.552, 3.899, -6.224], [2.553, 1.215, -6.233], [1.221, 6.39, -5.502], [3.879, 6.386, -5.498], [1.272, 3.839, -5.38], [3.837, 1.275, -5.381], [3.838, 3.834, -5.377], [1.274, 1.275, -5.383], [1.261, 7.652, -4.526], [1.263, 5.128, -4.526], [3.844, 7.648, -4.525], [3.843, 5.126, -4.522], [1.285, 2.557, -4.487], [3.829, 2.554, -4.487], [2.554, -0.015, -3.627], [2.557, 2.555, -3.598], [2.554, 5.125, -3.625], [5.106, -0.013, -3.616], [5.11, 2.555, -3.6], [5.108, 5.123, -3.617], [2.555, 1.278, -2.71], [2.555, 3.832, -2.71], [2.555, 6.387, -2.71], [5.11, 1.278, -2.71], [5.11, 3.832, -2.71], [5.11, 6.387, -2.71], [3.832, 6.387, -1.807], [3.832, 1.278, -1.807], [3.832, 3.832, -1.807], [1.278, 6.387, -1.807], [1.278, 1.278, -1.807], [1.278, 3.832, -1.807], [3.832, 7.665, -0.903], [3.832, 2.555, -0.903], [3.832, 5.11, -0.903], [1.278, 7.665, -0.903], [1.278, 2.555, -0.903], [1.278, 5.11, -0.903], [0.0, 5.11, 0.0], [0.0, 0.0, 0.0], [0.0, 2.555, 0.0], [2.555, 5.11, 0.0], [2.555, 0.0, 0.0], [2.555, 2.555, 0.0], [0.0, 6.387, 0.903], [0.0, 1.278, 0.903], [0.0, 3.832, 0.903], [2.555, 6.387, 0.903], [2.555, 1.278, 0.903], [2.555, 3.832, 0.903], [1.278, 3.832, 1.807], [1.278, 6.387, 1.807], [1.278, 1.278, 1.807], [3.832, 3.832, 1.807], [3.832, 6.387, 1.807], [3.832, 1.278, 1.807], [1.278, 5.11, 2.71], [1.278, 7.665, 2.71], [1.278, 2.555, 2.71], [3.832, 5.11, 2.71], [3.832, 7.665, 2.71], [3.832, 2.555, 2.71], [2.552, 2.55, 3.61], [2.551, 5.108, 3.611], [2.551, 0.002, 3.611], [0.002, 2.554, 3.614], [0.003, 5.111, 3.612], [0.004, -0.007, 3.614], [2.545, 3.827, 4.503], [0.005, 3.83, 4.508], [2.557, 1.274, 4.521], [0.002, 6.39, 4.521], [2.549, 6.39, 4.508], [-0.001, 1.271, 4.518], [3.827, 3.837, 5.375], [1.276, 3.834, 5.413], [3.824, 6.382, 5.404], [3.83, 1.267, 5.418], [1.282, 6.394, 5.43], [1.285, 1.266, 5.441], [3.825, 2.585, 6.278], [3.824, 5.087, 6.281], [1.276, 5.103, 6.293], [3.83, 7.643, 6.305], [1.278, 2.54, 6.339], [1.288, 0.022, 6.381], [2.576, 5.101, 7.198], [5.05, 2.586, 7.193], [5.066, 5.094, 7.205], [2.617, 2.644, 7.215], [-0.009, 7.649, 7.248], [2.592, 7.588, 7.277], [2.563, 6.332, 8.086], [5.09, 6.357, 8.096], [4.878, 1.291, 8.09], [5.086, 3.815, 8.15], [2.526, 3.862, 8.144], [3.338, 1.335, 8.512], [1.341, 2.304, 9.022], [1.26, 5.248, 9.14], [3.792, 7.0, 9.491], [3.804, 3.658, 9.771], [2.943, 1.521, 10.719], [1.315, 7.322, 10.652], [1.154, 3.472, 11.076], [2.78, 5.354, 11.312], [0.233, 1.408, 11.846], [0.076, 5.536, 11.817], [2.785, 7.476, 12.609], [2.944, 3.18, 12.681], [0.257, 7.275, 13.487], [0.261, 3.397, 13.419], [1.823, 5.354, 13.721], [1.741, 1.48, 14.13], [4.264, 5.378, 14.558], [4.298, 1.44, 14.645], [1.816, 7.139, 15.511], [1.739, 3.535, 15.396], [4.276, 7.215, 16.23], [4.321, 3.438, 16.0], [0.693, 5.311, 16.752], [0.709, 1.508, 16.667], [3.265, 5.163, 17.438], [3.234, 1.657, 17.392]]}}], "notes_on_the_results": {"notes": ["the search could add or remove atoms at the chemical potentials given, as if from a reservoir, and the interface energy includes what that gained; had the two crystals been their only source, with pure elements left over, the same cells would give 3.11 J/m², or less if those elements reacted in turn"]}, "run_times": ["structure search with the learned potential PET-MAD, 2 runs (139 to 140 atoms): 866 to 904 s each on 16 vCPUs (AMD EPYC).", "r²SCAN relaxation in our DFT code, 2 runs (139 to 140 atoms): 223 to 288 s each on 16 vCPUs (Intel Xeon).", "r²SCAN single point in our DFT code (139 atoms): 899 s on 16 vCPUs (Intel Xeon).", "r²SCAN single point in our DFT code (140 atoms): 333 s on 16 vCPUs (Intel Xeon)."]}